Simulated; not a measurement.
{"formula": "C10H16ClCuN4S2", "space_group": "C2/c", "property": "band gap", "method": {"name": "HSE06, without phonons or spin–orbit coupling, but for the values that name the coupling", "program": "dft", "known_error": "In our tests on crystals of molecules or rare-gas atoms, HSE06's gap was 2 to 4.6 eV narrower than our G₀W₀'s and 3.8 narrower than one measured band gap, though 0.3 above one edge of absorption."}, "notes": ["HSE06's band edges were sought on its k-mesh, at points where the ground state's bands lie at or near their edges, and where its own levels pointed to a narrower gap. So a place that symmetry doesn't fix is usually taken from those bands, and is only rough.", "Coordinates of k are in the reciprocal axes of the conventional cell.", "The remaining notes are on the crystal's structure and ground state.", "r²SCAN binds monovalent Cu in halides too weakly against divalent Cu and the metal, by 0.3 to 0.5 eV for each Cu atom in our tests against measurement. So it makes the real CuCl, CuBr and CuI unstable, and halides with less Cu too stable."], "values": {"band_gap_eV": 4.27, "gap_type": "indirect", "valence_top_at": "zone-boundary point k = (0.5, 0.5, 0)", "conduction_bottom_at": "near k = (0.36, 0, 0.27)", "least_direct_gap_eV": 4.34, "least_direct_gap_at": "near k = (0.36, 0, 0.27)", "band_gap_with_spin_orbit_eV": 4.25}, "structure": {"cell": {"a": 10.024, "b": 9.302, "c": 15.852, "beta": 104.31}, "sites": [["N", "8f", 0.0582, 0.1854, 0.4944], ["N", "8f", 0.2187, 0.1279, 0.6083], ["H", "8f", 0.0374, 0.3689, 0.0709], ["H", "8f", 0.0824, 0.2004, 0.1248], ["H", "8f", 0.1175, 0.0462, 0.4018], ["H", "8f", 0.1107, 0.4493, 0.3025], ["H", "8f", 0.1479, 0.248, 0.0339], ["H", "8f", 0.1506, 0.2647, 0.2876], ["H", "8f", 0.1759, 0.4723, 0.9511], ["H", "8f", 0.2484, 0.0941, 0.7421], ["Cu", "4e", 0, 0.7768, 0.25], ["C", "8f", 0.0595, 0.2556, 0.0622], ["C", "8f", 0.1072, 0.2134, 0.5805], ["C", "8f", 0.1396, 0.0834, 0.4684], ["C", "8f", 0.1929, 0.3722, 0.3041], ["C", "8f", 0.2398, 0.0475, 0.5397], ["S", "8f", 0.0459, 0.3384, 0.6401], ["Cl", "4e", 0, 0.0183, 0.25]], "relaxed_in": "r²SCAN+rVV10", "starting_structure": "a measured one from the Crystallography Open Database"}, "ground_state": {"method": "r²SCAN+rVV10", "program": "dft", "energy_above_hull_meV_per_atom": 186, "band_gap_eV": 3.17, "magnetic_order": "none"}, "notes_on_the_results": {"notes": ["The gap with spin–orbit coupling is HSE06's, less the 0.02 eV that the coupling takes from the gap in r²SCAN on this structure."]}, "run_times": {"this_property": ["HSE06 single point with band energies (68 atoms, 9 k-points, bands at 7 k-points): 33 s on 16 vCPUs (AMD EPYC).", "r²SCAN single point, 2 runs (68 atoms): 7 s (16 k-points) and 35 s (72 k-points) on 16 vCPUs.", "r²SCAN single point with band energies, 3 runs (68 atoms, 16 k-points): from 21 s (bands at 30 k-points) to 83 s (bands at 60 k-points) on 16 vCPUs, summing to 2.2 min.", "r²SCAN+SOC single point with band energies (68 atoms, 16 k-points, with a search for the band edges over many further k-points): 65 s on 16 vCPUs (Intel Xeon).", "Together these used 72 vCPU-minutes.", "Of these, the runs added for a study of the band edges with spin–orbit coupling (methods run: r²SCAN, r²SCAN+SOC) used 63 vCPU-minutes.", "A calculation may also rest on runs that weren't added for it."]}}